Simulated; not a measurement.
{"formula": "Ca3Ti2O7", "space_group": "Imm2", "property": "spin–orbit splittings at the band edges", "method": {"name": "r²SCAN with spin–orbit coupling", "program": "dft", "known_error": "In our tests on 11 semiconductors with no atom heavier than tellurium, r²SCAN's split-off energies were typically 5% under the measured ones (in Carrier and Wei, arXiv:cond-mat/0403409), while its gaps are usually too narrow, and its spin splittings have had only one test against measurement (Sakano et al., arXiv:1205.3005)."}, "notes": ["The bands, and so the gap, were made self-consistent with spin–orbit coupling, with no atom moved.", "Coordinates of k are in the reciprocal axes of the conventional cell.", "The remaining notes are on the crystal's structure and ground state.", "The gap in r²SCAN is typically 20 to 30% too narrow, by our tests."], "structure": {"cell": {"a": 3.84, "b": 19.425, "c": 3.882}, "sites": [["Ca", "2a", 0, 0, 0], ["Ca", "4d", 0, 0.1851, 0.0416], ["Ti", "4d", 0, 0.3991, 0.0499], ["O", "2b", 0, 0.5, 0.0966], ["O", "4d", 0, 0.0986, 0.5791], ["O", "4d", 0, 0.3004, 0.0902], ["O", "4d", 0, 0.4007, 0.5739]], "relaxed_in": "r²SCAN", "starting_structure": "a calculated one from the Alexandria database"}, "values": {"r²SCAN_gap_without_the_coupling_eV": 2.64, "r²SCAN_gap_with_the_coupling_eV": 2.63, "valence_top_at": "zone-boundary point k = (0.5, 0, 0.5)", "conduction_bottom_at": "near k = (0, 0.67, 0)", "valence_spin_splitting_meV": 0, "valence_spin_splitting_coefficient_α_eV_Å": "under 0.05", "conduction_spin_splitting_meV": 2, "conduction_spin_splitting_coefficient_α_eV_Å": "under 0.05"}, "measured": ["Measured on Ca3Ti2O7 (Cmc21): band gap 3.94 eV (single crystal, 300 K, optical absorption)."], "ground_state": {"method": "r²SCAN", "program": "dft", "energy_above_hull_meV_per_atom": 45, "magnetic_order": "none"}, "notes_on_the_results": {"notes": ["Without the coupling, neither edge is a threefold level that lies clear of the other bands, so no split-off energy is given.", "Spins at the valence edge: the band's two branches lie within 1 meV of each other. Near the zone-boundary point k = (0.5, 0, 0.5) they have no splitting that is linear in k, or one with a coefficient under 0.05 eV Å.", "Spins at the conduction edge: the band's two branches lie 2.2 meV apart. The edge lies 0.108 Å⁻¹ from the zone-boundary point k = (0, 1, 0), where time reversal makes them meet, and under 1 meV lower than the band there. Near that point they have no splitting that is linear in k, or one with a coefficient under 0.05 eV Å. The fit gives about 0.046, which is too small to be resolved here.", "The remaining notes are on the crystal's structure and ground state.", "Another structure of this formula, one from the Materials Project in space group Cmc2_1, lies 35 meV per atom below the crystal."]}, "run_times": {"this_property": ["r²SCAN+SOC single point with band energies (12 atoms, 60 k-points, with a search for the band edges over many further k-points): 20 s on 16 vCPUs (AMD EPYC)."]}}